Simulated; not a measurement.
{"formula": "LaSc3Al8", "space_group": "P3m1", "property": "orbital make-up of the electronic states", "method": {"name": "r²SCAN, with Löwdin's projections of the states", "program": "our DFT code", "known_error": "In our tests on 61 crystals, our DFT code and VASP agreed within 0.05 eV on a centre and 1 point on a share nine times in ten, but another choice of orbitals often changes a share by 10 to 60% of itself, and typically moves a centre by 0.1 eV, or by 0.3 for an early metal's d and 0.7 for a metal's p."}, "notes": ["Our DFT code projects the states on free atoms' orbitals, made orthogonal by Löwdin's method, and our own script averages over energy, so counts and shares are approximate.", "A shell's centre is the mean energy of the middle 80% of its filled states, over all its element's atoms, and its marks are the means around their 10% and 90% points. Its count includes its share of the bonds, so a formally empty shell has one too.", "Energies are from the Fermi level, and states are counted down to −12 eV, or −17 for La 5d, Sc 3d and Al 3p. A shell may have gaps between its marks, so its centre is a mean and needn't be a level. Weight in a distant band can pull a mark far out, and the centre too.", "Densities of states are of both spins, and are converged to about 5%, except beside narrow peaks and in dips. Those at the Fermi level are averaged over about 0.1 eV, so beside a steep edge they take in its tail.", "The rest of the states lies in shells that aren't named, such as most elements' outer s, or in no orbital, as between the atoms. Most metals' empty p shells aren't projected on, so their neighbours' counts and shares take in part of that weight.", "The d shells of La and Sc are wide enough to take in part of the neighbours' states, so their weight in the filled states and at the Fermi level can be too high.", "The f shell of La is empty in the free atom, so its count is mixed in from other states, and its weight in the filled states and at the Fermi level depends much on the projection."], "caution": "The crystal's structure or ground state is in some doubt; see the notes after the results.", "values": {"filled_shells": {"La 5d": {"electrons_per_atom": 2.7, "centre_eV": -2.14, "lower_mark_eV": -5.6, "upper_mark_eV": -0.3}, "La 4f": {"electrons_per_atom": 0.2, "centre_eV": -1.36, "lower_mark_eV": -3.9, "upper_mark_eV": -0.2}, "Sc 3d": {"electrons_per_atom": 1.8, "centre_eV": -1.38, "lower_mark_eV": -4.6, "upper_mark_eV": -0.2}, "Al 3p": {"electrons_per_atom": 2.3, "centre_eV": -3.27, "lower_mark_eV": -7.4, "upper_mark_eV": -0.7}}, "states_at_the_fermi_level_per_eV_per_atom": 0.56, "mean_states_per_eV_per_atom_in_ranges_from_the_fermi_level": {"−1.5 to 0 eV": 0.55, "−0.3 to 0 eV": 0.66, "0 to 0.3 eV": 0.47, "0 to 1.5 eV": 0.58}, "shares_at_the_fermi_level_percent": {"Sc 3d": 46, "Al 3p": 30, "La 5d": 12, "La 4f": 1, "the rest": 11}, "states_at_the_fermi_level_per_eV_per_atom_of_its_element": {"La 5d": 0.77, "La 4f": 0.076, "Sc 3d": 1.04, "Al 3p": 0.25}}, "structure": {"cell": {"a": 5.425, "c": 9.031}, "sites": [["La", "1a", 0, 0, 0], ["Sc", "1a", 0, 0, 0.3681], ["Sc", "1b", "1/3", "2/3", 0.4989], ["Sc", "1b", "1/3", "2/3", 0.8563], ["Al", "1c", "2/3", "1/3", 0.4376], ["Al", "1c", "2/3", "1/3", 0.93], ["Al", "3d", 0.4965, 0.5035, 0.1961], ["Al", "3d", 0.837, 0.163, 0.6754]], "relaxed_in": "r²SCAN", "starting_structure": "a calculated one from the Alexandria database"}, "ground_state": {"method": "r²SCAN", "program": "our DFT code", "energy_above_hull_meV_per_atom": 46, "magnetic_order": "none"}, "notes_on_the_results": {"notes": ["Within 1.5 eV of the Fermi level the density of states, per eV and atom and averaged over about 0.1 eV, is highest (0.87) at the upper end of that range. Within 1.5 eV of the Fermi level it is lowest (0.39) at +0.40 eV.", "The remaining notes are on the crystal's structure and ground state.", "Another structure of this formula, one from Alexandria in space group R3m, lies 8 meV per atom below the crystal."]}, "run_times": {"this_property": ["Our DFT code, r²SCAN single point with density of states (12 atoms, 256 k-points, 1,568-point k-mesh for the density of states): 53 s on 16 vCPUs (Intel Xeon)."]}}